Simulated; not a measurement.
{"formula": "Ba2Pt6InGe", "space_group": "C2/m", "property": "orbital make-up of the electronic states", "method": {"name": "r²SCAN, with Löwdin's projections of the states", "program": "our DFT code", "known_error": "In our tests on 61 crystals, our DFT code and VASP agreed within 0.05 eV on a centre and 1 point on a share nine times in ten, but another choice of orbitals often changes a share by 10 to 60% of itself, and typically moves a centre by 0.1 eV, or by 0.3 for an early metal's d and 0.7 for a metal's p."}, "notes": ["Our DFT code projects the states on free atoms' orbitals, made orthogonal by Löwdin's method, and our own script averages over energy, so counts and shares are approximate.", "A shell's centre is the mean energy of the middle 80% of its filled states, over all its element's atoms, and its marks are the means around their 10% and 90% points. Its count includes its share of the bonds, so a formally empty shell has one too.", "Energies are from the Fermi level, and states are counted down to −12 eV, or −17 for Ba 5p, In 5s, In 5p, Ge 4s and Ge 4p. A shell may have gaps between its marks, so its centre is a mean and needn't be a level. Weight in a distant band can pull a mark far out, and the centre too.", "Densities of states are of both spins, and are converged to about 5%, except beside narrow peaks and in dips. Those at the Fermi level are averaged over about 0.1 eV, so beside a steep edge they take in its tail.", "The rest of the states lies in shells that aren't named, such as most elements' outer s, or in no orbital, as between the atoms. Most metals' empty p shells aren't projected on, so their neighbours' counts and shares take in part of that weight.", "The empty d shell of Ba is projected on for the shares, and not for the counts.", "The d shell of Ba is wide enough to take in part of the neighbours' states, so its weight at the Fermi level can be too high.", "These states are calculated without spin–orbit coupling, which would split Ba 5p, In 5p and Pt 5d."], "values": {"filled_shells": {"Ba 5p": {"electrons_per_atom": 6.0, "centre_eV": -13.25, "lower_mark_eV": -13.4, "upper_mark_eV": -12.7}, "Pt 5d": {"electrons_per_atom": 9.2, "centre_eV": -2.93, "lower_mark_eV": -4.9, "upper_mark_eV": -1.2}, "In 5s": {"electrons_per_atom": 1.3, "centre_eV": -6.3, "lower_mark_eV": -7.9, "upper_mark_eV": -2.4}, "In 5p": {"electrons_per_atom": 2.3, "centre_eV": -3.13, "lower_mark_eV": -7.0, "upper_mark_eV": -0.8}, "Ge 4s": {"electrons_per_atom": 1.4, "centre_eV": -9.53, "lower_mark_eV": -10.5, "upper_mark_eV": -3.8}, "Ge 4p": {"electrons_per_atom": 2.9, "centre_eV": -3.94, "lower_mark_eV": -6.9, "upper_mark_eV": -1.0}}, "states_at_the_fermi_level_per_eV_per_atom": 0.33, "mean_states_per_eV_per_atom_in_ranges_from_the_fermi_level": {"−1.5 to 0 eV": 0.72, "−0.3 to 0 eV": 0.27, "0 to 0.3 eV": 0.28, "0 to 1.5 eV": 0.39}, "shares_at_the_fermi_level_percent": {"Pt 5d": 41, "Ge 4p": 10, "In 5p": 9, "Ba 5d": 9, "In 5s": 2, "Ge 4s": 2, "the rest": 27}, "states_at_the_fermi_level_per_eV_per_atom_of_its_element": {"Ba 5d": 0.15, "Pt 5d": 0.23, "In 5s": 0.071, "In 5p": 0.31, "Ge 4s": 0.053, "Ge 4p": 0.33}}, "structure": {"cell": {"a": 12.449, "b": 5.632, "c": 8.606, "beta": 130.38}, "sites": [["Ba", "4i", 0.2521, 0, 0.8064], ["Pt", "4i", 0.251, 0, 0.3861], ["Pt", "8j", 0.0307, 0.2462, 0.2957], ["In", "2a", 0, 0, 0], ["Ge", "2d", 0, 0.5, 0.5]], "relaxed_in": "r²SCAN", "starting_structure": "a calculated one from the Alexandria database"}, "ground_state": {"method": "r²SCAN", "program": "our DFT code", "energy_above_hull_meV_per_atom": 44, "magnetic_order": "none"}, "notes_on_the_results": {"notes": ["Within 1.5 eV of the Fermi level the density of states, per eV and atom and averaged over about 0.1 eV, is highest (1.61) at the lower end of that range. Within 1.5 eV of the Fermi level it is lowest (0.22) at −0.20 eV."]}, "run_times": {"this_property": ["Our DFT code, r²SCAN single point with density of states, 2 runs (10 atoms, 8×8×8 k-mesh, 14×14×14 k-mesh for the density of states): 2.5 to 3.3 min each on 16 vCPUs (Intel Xeon).", "Of these, the runs added for the analysis of the shells (methods run: r²SCAN) used 40 vCPU-minutes.", "Of these, the runs added for the analysis of the Fermi level (methods run: r²SCAN) used 52 vCPU-minutes.", "A calculation may also rest on runs that weren't added for it."]}}